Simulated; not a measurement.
{"formula": "ZnMoO4", "space_group": "P2_1/c", "property": "band gap", "method": {"name": "HSE06, without phonons or spin–orbit coupling, but for the values that name the coupling", "program": "dft"}, "notes": ["HSE06's band edges were sought on its k-mesh, at points where the ground state's bands lie at or near their edges, and where its own levels pointed to a narrower gap. So a place that symmetry doesn't fix is usually taken from those bands, and is only rough.", "Coordinates of k are in the reciprocal axes of the conventional cell."], "caution": "The crystal's structure or ground state is in some doubt; see the notes after the results.", "structure": {"cell": {"a": 5.243, "b": 8.404, "c": 8.27, "beta": 113.31}, "sites": [["Zn", "4e", 0.0808, 0.0358, 0.3351], ["Mo", "4e", 0.3553, 0.6967, 0.5675], ["O", "4e", 0.124, 0.6359, 0.0135], ["O", "4e", 0.251, 0.5705, 0.3807], ["O", "4e", 0.3197, 0.5979, 0.7446], ["O", "4e", 0.305, 0.23, 0.3696]], "relaxed_in": "r²SCAN", "starting_structure": "a calculated one from the Alexandria database"}, "values": {"band_gap_eV": 4.85, "gap_type": "indirect", "valence_top_at": "near k = (0.13, 0, 0.25)", "conduction_bottom_at": "near k = (0.15, 0, −0.05)", "least_direct_gap_eV": 4.9, "least_direct_gap_at": "near k = (0.14, 0.04, 0.15)", "band_gap_with_spin_orbit_eV": 4.85}, "measured": ["Measured on ZnMoO4 (wolframite, P2/c): band gap 3.22 eV.", "Measured on ZnMoO4 (P2/c): band gap 3.17 eV (powder, diffuse reflectance).", "Measured on ZnMoO4 (P2/c): optical gap 3.17 eV (at an unstated temperature, by optical absorption, on a powder of microcrystals)."], "ground_state": {"method": "r²SCAN", "program": "dft", "energy_above_hull_meV_per_atom": 0, "band_gap_eV": 3.65, "magnetic_order": "none"}, "notes_on_the_results": {"notes": ["At their nearest, the two edges' k-points lie 0.24 Å⁻¹ apart.", "Spin–orbit coupling doesn't change the gap in r²SCAN on this structure, and so is taken not to change HSE06's.", "The remaining notes are on the crystal's structure and ground state.", "The crystal's relaxation moved far from the starting structure."], "on_the_method": {"known_error": "In our tests on 35 oxides of early transition metals to which it gave over 4 eV, HSE06's gap was always wider than the measured one, mostly an edge of absorption, by 1.0 eV on average."}}, "run_times": {"this_property": ["HSE06 single point with band energies (24 atoms, 20 k-points, bands at 9 k-points): 41 s on 16 vCPUs (AMD EPYC).", "r²SCAN+SOC single point with band energies (24 atoms, 36 k-points, with a search for the band edges over many further k-points): 28 s on 16 vCPUs (AMD EPYC).", "Together these used 18 vCPU-minutes.", "Of these, the runs added for a study of the band edges with spin–orbit coupling (methods run: r²SCAN+SOC) used 7.5 vCPU-minutes.", "A calculation may also rest on runs that weren't added for it."]}}